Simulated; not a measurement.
{"fragment": "NH2", "formula": "H2N", "face": "Cu(111)", "about": "Part of a network of reactions for the thermal atomic layer deposition of Cu on itself. The slab was cut from the crystal at rev-vdW-DF2's lattice (a = 3.608 Å), and is 6.2 Å thick, with its lowest 50% of atoms held. In rev-vdW-DF2's tests of this slab with Cl, CO and an adatom, a finer k-mesh than the energies' moved an energy of adsorption by up to 0.02 eV (1.4%), a wider cell (where the site was the same) by 0.03 eV (2.2%), and more held layers by 0.04 eV (3.0%), where the percentages are of those energies' mean size.", "method": "Plane-wave PAW DFT. rev-vdW-DF2 made the structures and vibrations, from starts that learned potentials proposed, and r²SCAN+rVV10, optB88-vdW and RPBE are single points on those structures. optB88-vdW is close kin to rev-vdW-DF2, so their agreement shows little, and RPBE has no dispersion, so it binds large fragments too weakly. A star marks what is adsorbed. Each fragment is alone in its cell on a clean face, where a film that grows is crowded and rough. Energies are electronic, with no zero-point energy unless they say so. The slab is Cu64, with its lowest 32 atoms held, in a cell of 0.90 nm² by 22.5 Å, with a dipole correction. Its k-mesh is 2×2 shifted for structures and 4×4 shifted for energies, which are extrapolated from a Gaussian smearing of 0.2 eV. Each energy had a search for lower electronic states. rev-vdW-DF2's also tested for a magnet, and the other methods have spin only where it found one. Free molecules and solids were relaxed in rev-vdW-DF2 too, in cells and meshes of their own, and each method has one cutoff for them and the slab. Atoms count as bonded within 1.22 times the sum of their covalent radii plus 0.1 Å, and hollows of different stacking aren't told apart. Wavenumbers are with the slab held still, so by the reduced mass the stretch of a bond to one of its atoms is too low, by up to about half where that atom is much the lighter.", "search": "The learned potential PET-MAD relaxed 32 starts, which were made by docking it at random sites. It then tried 16 changes to the lowest. Another learned potential relaxed 96 more starts. DFT relaxed 3 of the proposed structures.", "known_errors": ["Against 9 binding energies of H, O and small molecules on Ru, Rh and Ir, derived from measurements, the mean absolute error was 0.33 eV (29% of the mean size) in rev-vdW-DF2, 0.49 (43%) in r²SCAN+rVV10, 0.33 (29%) in optB88-vdW and 0.29 (25%) in RPBE. In rev-vdW-DF2, all of them were too strong. RPBE's error is mostly that of NH₃ and two alkanes, which it binds too weakly or not at all. In rev-vdW-DF2, 7 differences between them of over 0.2 eV (0.61 on average) were 25% off, and 100% had the right sign. So rev-vdW-DF2 missed our pass mark (0.2 eV and 25%, with differences under 50% off and 85% right in sign). Trends between faces are barely tested. No measured case had a halogen, a precursor or a large ligand, or was on Mo or a compound.", "A random 75 early fragments were searched again, about three times as hard and from another seed. In rev-vdW-DF2 that found a state over 0.1 eV lower (3% of a mean formation energy) in 6 of them, by at most 0.8 eV. The larger ones among them had had about 50 to 65 starts on PET-MAD, where later ones have 112."], "formation_energy_eV": {"reaction": "NH3(g) → NH2* + 0.5 H2(g)", "rev-vdW-DF2": 0.07, "r²SCAN+rVV10": -0.1, "optB88-vdW": 0.05, "RPBE": 0.58, "range": "0.68 eV, 340% of their mean size (0.17 eV without RPBE)", "signs": "differ"}, "in_rev-vdW-DF2": {"bonded": "N to 2 Cu", "bonds_to_the_slab_Å": {"N1–Cu(s)": [1.97, 1.98]}, "own_bonds_Å": {"N1–H2": 1.02, "N1–H3": 1.02}, "bader_charge_e": -0.4, "bader_charges_e": {"N1": -1.1, "H2": 0.35, "H3": 0.35}, "work_function_eV": {"clean": 5.02, "with_it": 4.6}, "d_band_centre_of_the_bonded_atoms_when_clean_eV": -2.44, "largest_move_of_a_slab_atom_Å": 0.14, "wavenumbers_cm-1": "134 305 430 573 582 640 1510 3351 3435", "poses_and_their_eV_above_it_on_the_structures_mesh": [["N to 2 Cu", 0.0], ["N to 2 Cu", 0.05]], "structure_Å": "N1 0.00 0.00 1.62; H2 0.71 -0.41 2.23; H3 -0.72 0.41 2.22; Cu(s) -0.63 -1.14 0.13; Cu(s) 0.67 1.12 0.14"}, "run_times": ["a search for a fragment's poses with the learned potential PET-MAD (67 atoms): 65 s on 16 vCPUs (Intel Xeon).", "relaxations with a learned potential, and not DFT (67 atoms): 6 s on one shared H100.", "rev-vdW-DF2 relaxation of a slab, 4 runs (64 to 67 atoms): 33 to 149 s each on 16 vCPUs (AMD EPYC, Intel Xeon).", "rev-vdW-DF2 single point on a slab, with a search for lower electronic states, 3 runs (64 to 67 atoms): 61 to 382 s each on 16 vCPUs (AMD EPYC, Intel Xeon).", "r²SCAN+rVV10 single point on a slab, with a search for lower electronic states, 2 runs (64 to 67 atoms): 156 to 241 s each on 16 vCPUs (AMD EPYC, Intel Xeon).", "optB88-vdW single point on a slab, with a search for lower electronic states, 2 runs (64 to 67 atoms): 51 to 53 s each on 16 vCPUs (AMD EPYC).", "RPBE single point on a slab, with a search for lower electronic states, 2 runs (64 to 67 atoms): 38 to 42 s each on 16 vCPUs (AMD EPYC).", "rev-vdW-DF2 force constants of an adsorbate by finite differences in the DFT code (67 atoms): 589 s on 16 vCPUs (Intel Xeon)."]}